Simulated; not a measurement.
{"formula": "NpMo6Se8", "space_group": "R-3", "property": "Mössbauer parameters", "of": {"nucleus": "237Np"}, "method": {"name": "r²SCAN", "program": "dft", "known_error": "In our tests its isomer shifts missed 6 measured ones by 6 mm/s on average, of a range of 92."}, "notes": ["The parameters are for atoms at rest. They are calculated with harder PAW data than usual. Velocities are for the γ ray of 59.54 keV. The coupling is eQVzz, for the ground level's tabulated quadrupole moment Q of +3886 mb (Stone, IAEA, INDC(NDS)-0833, 2021).", "The isomer shift is against NpAl₂, from the density at the nucleus by a straight line that is fitted to the measured shifts of 6 sites. So few sites, of which only one is in a metal, make the known error itself unsure. The one of Np(VI) was missed by 16 mm/s when it was left out of the fit. We haven't compared this nucleus's calculated couplings with measured ones.", "Spin–orbit coupling is left out, which can move the gradients at and beside Np. In our tests it moved some heavy elements' by next to nothing, and Bi's in Bi₂Se₃ by over half.", "The gradients are those of the magnetic state, whose order, uneven filling of the orbitals or slight distortion can give a site a gradient or an asymmetry that the structure's symmetry forbids.", "The remaining notes are on the crystal's structure and ground state.", "A partly filled 5f shell has several states in r²SCAN, and a calculation can end in one that is up to 0.1 eV per atom above the lowest, with another gap and another ranking of the magnetic orders. In our tests, r²SCAN's volumes for metals with moments on uranium, plutonium or americium ran from 6% too small to 15% too large.", "The ground state's moments on neptunium are the spins alone, without the orbital moments that spin–orbit coupling brings. The real moments on neptunium, and their order, may be quite different, and in many such metals they vanish.", "r²SCAN can give a metal moments that are too large, or that the real one lacks, and can choose the wrong order."], "caution": "The crystal's structure or ground state is in some doubt; see the notes after the results.", "values": {"sites": {"Np": {"isomer_shift_mm_per_s": 30, "quadrupole_coupling_mm_per_s": null}}}, "structure": {"cell": {"a": 9.524, "c": 11.966}, "sites": [["Np", "3a", 0, 0, 0], ["Mo", "18f", 0.016, 0.1686, 0.4075], ["Se", "6c", 0, 0, 0.2406], ["Se", "18f", 0.0036, 0.6283, 0.7493]], "relaxed_in": "r²SCAN", "starting_structure": "a calculated one from the Materials Project"}, "ground_state": {"method": "r²SCAN", "program": "dft", "energy_above_hull_meV_per_atom": 0, "magnetic_order": "antiferromagnetic", "kind_of_order_is_decided_in_this_method": false}, "notes_on_the_results": {"notes": ["At Np the calculation gives a quadrupole coupling eQVzz of −50.97 mm/s, from Vzz = −26.0 along c (towards a neighbouring Se) and η = 0.15, with Vzz in 10²¹ V/m².", "No quadrupole coupling is given as a value, since the f shell may be partly filled, and this calculation can't be relied on for which of its orbitals are filled.", "No hyperfine field is given, since at Np it usually comes mostly from the 5f electrons' orbital moment, which needs spin–orbit coupling.", "The remaining notes are on the crystal's structure and ground state.", "The magnetic order is undecided, since the states that were compared may fill their orbitals differently.", "The ground state's Fermi level lies about 0.2 eV below a gap of about 0.9 eV, with 2 holes between them for every 30 atoms. DFT can miss strong correlation in the 5f bands of neptunium, so the real states at the Fermi level may be quite different."]}, "run_times": {"this_property": ["r²SCAN single point with electric field gradients, with its SCF unconverged, 2 runs (30 atoms, spin-polarised, 800 eV cutoff): 19 min (96 k-points) and 30 min (160 k-points) on 32 vCPUs (AMD EPYC).", "r²SCAN single point with electric field gradients, 2 runs (30 atoms, spin-polarised, 800 eV cutoff): 20 min (96 k-points) and 26 min (160 k-points) on 32 vCPUs (AMD EPYC).", "Together these used 51 vCPU-hours."]}}